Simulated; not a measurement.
{"formula": "Mg2Rh3Sn", "space_group": "P-3m1", "property": "plasma frequency and Fermi velocity", "method": {"name": "r²SCAN", "program": "The DFT code and BoltzTraP2 26.3.1", "known_error": "In our tests on 28 metals, its plasma frequencies missed the measured ones by 13% in the median and were mostly too high, most of all in the magnets Fe and FeSn, at 1.7 and 2.6 times the measured."}, "notes": ["BoltzTraP2 interpolated the bands from 231 irreducible k-points. The sums over the Fermi surface are at 300 K, without spin–orbit coupling. The plasma frequency is Drude's, unscreened. All electrons are taken to have one mean free path λ, which isn't calculated. Correlations that make electrons heavier are left out."], "values": {"plasma_frequency_eV": 4.5, "rms_fermi_velocity_1e5_m_per_s": 7.09, "resistivity_times_mean_free_path_1e-16_ohm_m2": 18.9, "lowest_plasma_frequency_eV": 3.75, "highest_plasma_frequency_eV": 4.83, "resistivity_times_mean_free_path_along_best_axis_1e-16_ohm_m2": 16.9, "resistivity_times_mean_free_path_along_worst_axis_1e-16_ohm_m2": 25.0}, "structure": {"cell": {"a": 4.425, "c": 5.389}, "sites": [["Mg", "2d", "1/3", "2/3", 0.1554], ["Rh", "1a", 0, 0, 0], ["Rh", "2d", "1/3", "2/3", 0.6608], ["Sn", "1b", 0, 0, 0.5]], "relaxed_in": "r²SCAN", "starting_structure": "a calculated one from the Open Quantum Materials Database"}, "ground_state": {"method": "r²SCAN", "program": "dft", "energy_above_hull_meV_per_atom": 0, "magnetic_order": "none"}, "notes_on_the_results": {"notes": ["The plasma frequency is 4.83 eV in the ab plane and 3.75 along c, with a root mean square of 4.50. On their own k-mesh, these sums have 0.24 states per eV and atom at the Fermi level.", "The resistivity times λ is 16.9 × 10⁻¹⁶ Ω m² in the ab plane and 25.0 along c, with a harmonic mean of 18.9."]}, "run_times": {"this_property": ["r²SCAN single point with band energies, 3 runs (6 atoms, 486 k-points): from 11 s (bands at 101 k-points) to 22 s (bands at 320 k-points) on 4 vCPUs (AMD EPYC), summing to 45 s.", "BoltzTraP2, band interpolation and Boltzmann transport, 2 runs (6 atoms, 4 bands): 10 s (101 irreducible k-points) and 10 s (231 irreducible k-points) on 4 vCPUs (AMD EPYC).", "Together these used 4.3 vCPU-minutes."]}}